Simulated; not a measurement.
{"material": "amorphous SiO₂/largely crystalline HfO₂ with an oxide layer of 50% Sc and 50% Y", "family": "dipole layers between amorphous silica and largely crystalline hafnia", "design": {"dopant": "Y", "codopant": "Sc", "share": 50}, "added_cations_1e14_per_cm2": {"Sc": 3.63, "Y": 3.63}, "method": "Learned potentials made this structure. NEP89 quenched the two films, and PET-MAD relaxed them, and then, with every mass set to 25 u, melted the middle of the stack at 5000 K, held it at 3200 K for 4.5 ps, cooled it to 1400 K in 9 ps and then to 100 K, and relaxed it. r²SCAN at 500 eV (PAW, Γ point, dipole correction) then relaxed it for up to 12 steps, towards 0.12 eV/Å. Atoms tagged 0 stayed where the potentials put them, and those tagged 2 moved as one body. The undoped stacks' and crystalline oxides' values were calculated beforehand in the DFT code, with the same PAW files. A threshold shift is the vacuum step of a blank, which is the same stack with a layer of HfO₂, less this stack's.", "check_against_measurements": "This method missed its check: for six elements, differences between mean shifts were 0.32 V off, where 0.25 was allowed and predicting no change gives 0.44. That supports a large change's direction, and not its size. The other quantities are unchecked. Measured with Sc alone, in other stacks: −0.05 V for a whole film of its oxide, with fixed charge taken out (Adachi et al., ECS Transactions 11(4), 157, 2007). Measured with Y alone, in other stacks: −0.14 V for 0.1 nm of its oxide, and −0.22 V for 0.7 nm (Zheng et al., IEEE Transactions on Electron Devices, 2022).", "limits": "There is no silicon channel, gate metal or fixed charge, and the layer was put at the interface by hand. The potentials have no explicit long-range electrostatics. PET-MAD's energies favour large dipoles more than r²SCAN's do, so it probably exaggerates differences between layers. The slab's free faces can set its gap. The melt's height is fixed by an assumed volume for each oxide, which the added thickness mostly repeats.", "note": "This is one small glass. Its step scatters from glass to glass by 0.6 to 1.2 V, depending on the layer, so only the mean of many is a prediction. A state's shares are as the DFT code divides it among the atoms, and another division would give other shares.", "zero_of_the_shifts": "The blank only adds HfO₂ to HfO₂, which should shift nothing, yet its vacuum step lies 0.26 ± 0.05 V from that of the stack with no layer, for an unknown cause. So the zero of these shifts is unsure by about that much, and those from the blank were mostly more negative than the measured ones.", "threshold_shift_of_all_cells_V": {"mean": -0.287, "standard_error": 0.081, "cells": 128, "mean_from_the_stack_with_no_layer": -0.023}, "r2SCAN": {"vacuum_step_hafnia_less_silica_eV": -1.107, "slab_gap_eV": 4.429, "highest_filled_state_shares": {"Si": 0.0, "O": 0.95, "Hf": 0.05, "Sc": 0.0, "Y": 0.0}, "lowest_empty_state_shares": {"Si": 0.0, "O": 0.4, "Hf": 0.56, "Sc": 0.03, "Y": 0.01}, "threshold_shift_V": -0.286, "largest_force_left_eV_per_angstrom": 0.071, "dopants": {"Sc": {"effective_coordination_number": 4.35, "oxygen_bond_angstrom": 2.032, "share_of_its_oxygens_on_Si": 0.25, "share_of_its_oxygens_on_Hf": 0.62}, "Y": {"effective_coordination_number": 5.05, "oxygen_bond_angstrom": 2.257, "share_of_its_oxygens_on_Si": 0.33, "share_of_its_oxygens_on_Hf": 0.67}}, "Si_O_Si_bridges": 43, "oxygens_on_one_Si": 10, "O_O_bonds": 0}, "structure_from_the_learned_potentials": {"cell_angstrom": [10.5, 10.5, 29.0], "elements": "Si O O O O O O O O O Si Si O Si O O O O O Si O O Si Si Si O O Si O O O O O Si Si Si Si O O O Si O Si O O Si O Si O O O O O O O Si Si O O Si O Si Si O O Si O O O O O Si Hf Hf O Hf Hf O O O Hf O Hf O O O O O O O O O O O Hf Hf O O O O O O O O O O O Hf O O O Hf O Hf Hf O Hf O O Hf O Hf Hf O O Hf O O Hf O O Hf Hf O Hf O O O Hf O Hf O O Hf O Sc O Y Y Sc O Sc O O Y O O O O O Y Sc O O", "tags": "01001000000011111010000110011010001111010101011010101011001001100001111011121212221222222221112211222112122112121211121212221112211121211112122111111111111111111111", "positions_angstrom": [[1.001, 0.464, 6.324], [0.982, 9.077, 9.813], [0.733, 9.462, 5.697], [10.414, 1.648, 5.982], [2.568, 9.425, 11.907], [9.079, 9.995, 8.661], [3.467, 5.588, 7.536], [7.79, 6.24, 5.336], [2.524, 7.428, 5.711], [0.857, 7.606, 7.649], [3.625, 1.691, 6.787], [9.263, 5.832, 5.918], [0.616, 5.016, 15.598], [4.151, 9.756, 11.975], [6.752, 4.715, 15.819], [6.695, 4.527, 12.634], [7.286, 6.872, 11.804], [1.061, 4.887, 7.885], [9.246, 1.631, 12.482], [0.24, 6.236, 8.278], [2.949, 3.075, 7.274], [9.174, 3.035, 8.015], [0.988, 7.881, 6.046], [7.643, 5.233, 11.583], [2.802, 5.797, 11.924], [4.939, 6.402, 5.388], [7.831, 2.153, 5.958], [9.511, 2.049, 10.969], [0.06, 6.082, 9.892], [4.55, 7.909, 7.468], [4.871, 2.415, 9.898], [6.599, 3.22, 8.015], [0.977, 0.293, 7.93], [2.572, 4.368, 8.148], [9.979, 5.932, 16.392], [0.118, 10.294, 9.191], [0.012, 5.011, 11.14], [7.354, 9.086, 10.539], [10.41, 6.859, 5.326], [5.182, 8.461, 12.076], [3.802, 6.824, 6.503], [8.104, 2.219, 10.139], [9.294, 2.764, 6.392], [7.714, 4.724, 10.0], [5.089, 1.95, 6.12], [6.319, 7.936, 11.048], [2.709, 3.938, 9.676], [7.906, 3.385, 8.993], [3.122, 2.32, 11.842], [3.947, 0.714, 8.021], [4.299, 10.491, 13.426], [9.305, 6.053, 7.543], [10.49, 0.947, 10.297], [6.349, 5.993, 7.498], [1.35, 5.078, 12.047], [3.75, 3.283, 10.748], [7.565, 9.588, 8.992], [6.233, 4.165, 5.561], [0.209, 8.073, 12.021], [6.339, 5.727, 5.891], [6.504, 0.295, 8.766], [5.011, 0.861, 9.291], [1.515, 8.397, 11.185], [2.498, 0.951, 5.876], [7.126, 8.416, 7.973], [6.422, 2.822, 6.428], [9.533, 4.225, 5.666], [10.287, 3.48, 10.729], [5.63, 7.206, 9.786], [2.538, 7.085, 10.97], [4.594, 10.444, 10.568], [5.906, 7.376, 8.203], [1.794, 3.087, 19.478], [0.31, 0.42, 18.393], [0.057, 9.61, 20.049], [8.867, 6.961, 23.245], [8.832, 8.515, 19.403], [1.863, 8.215, 21.661], [4.76, 1.475, 18.671], [1.866, 0.24, 21.856], [3.616, 9.627, 22.145], [5.365, 8.215, 21.663], [2.154, 6.466, 15.167], [0.119, 5.811, 23.669], [3.615, 3.004, 23.616], [8.866, 5.488, 21.859], [0.116, 8.251, 23.618], [5.364, 2.965, 21.66], [7.112, 3.003, 23.615], [7.115, 8.254, 23.62], [3.617, 0.564, 23.669], [3.595, 9.185, 19.983], [3.624, 4.068, 19.95], [9.626, 9.59, 14.619], [3.616, 4.376, 22.145], [0.116, 9.626, 22.147], [0.175, 2.395, 18.28], [2.077, 1.098, 19.296], [0.116, 3.003, 23.614], [7.115, 0.564, 23.674], [1.866, 2.966, 21.66], [7.588, 2.38, 18.495], [4.965, 9.159, 17.662], [3.616, 5.813, 23.672], [9.48, 9.418, 17.704], [8.865, 8.215, 21.663], [5.368, 0.24, 21.855], [0.454, 8.932, 16.088], [2.675, 6.508, 19.052], [5.365, 5.49, 21.856], [9.221, 2.413, 15.584], [7.115, 9.626, 22.149], [7.217, 4.515, 20.044], [1.867, 6.96, 23.243], [5.974, 2.88, 19.485], [5.417, 3.828, 17.84], [7.678, 3.063, 16.622], [8.865, 0.239, 21.86], [4.023, 3.162, 14.76], [5.366, 1.711, 23.243], [7.074, 9.283, 19.967], [8.866, 1.712, 23.245], [5.365, 6.961, 23.245], [7.114, 5.814, 23.669], [0.448, 7.049, 17.108], [4.497, 2.407, 16.586], [8.004, 6.921, 18.537], [0.116, 0.564, 23.67], [1.867, 1.713, 23.243], [2.655, 3.424, 17.583], [9.255, 4.823, 17.433], [3.534, 10.422, 18.335], [7.114, 4.377, 22.144], [0.207, 4.325, 20.023], [0.117, 4.377, 22.144], [10.249, 6.976, 19.784], [5.436, 6.539, 18.325], [6.28, 1.859, 15.99], [3.912, 5.276, 18.167], [1.868, 5.491, 21.853], [9.012, 5.302, 19.429], [3.612, 8.254, 23.615], [8.865, 2.965, 21.661], [1.546, 7.937, 19.587], [3.637, 5.616, 16.201], [5.405, 8.206, 19.444], [8.744, 6.647, 15.607], [4.579, 9.155, 15.453], [9.265, 7.689, 13.465], [3.103, 1.727, 13.67], [1.244, 1.87, 14.251], [6.879, 6.529, 16.67], [1.716, 9.292, 18.036], [9.228, 5.415, 12.096], [0.857, 2.86, 16.214], [0.68, 0.477, 16.417], [3.595, 0.639, 16.329], [0.513, 7.437, 14.579], [4.037, 4.752, 11.546], [2.574, 8.394, 15.61], [5.282, 5.106, 14.215], [9.894, 1.059, 14.217], [5.81, 7.312, 15.199], [3.234, 6.184, 13.468]]}, "structure_after_r2SCAN": {"cell_angstrom": [10.5, 10.5, 29.0], "elements": "Si O O O O O O O O O Si Si O Si O O O O O Si O O Si Si Si O O Si O O O O O Si Si Si Si O O O Si O Si O O Si O Si O O O O O O O Si Si O O Si O Si Si O O Si O O O O O Si Hf Hf O Hf Hf O O O Hf O Hf O O O O O O O O O O O Hf Hf O O O O O O O O O O O Hf O O O Hf O Hf Hf O Hf O O Hf O Hf Hf O O Hf O O Hf O O Hf Hf O Hf O O O Hf O Hf O O Hf O Sc O Y Y Sc O Sc O O Y O O O O O Y Sc O O", "tags": "01001000000011111010000110011010001111010101011010101011001001100001111011121212221222222221112211222112122112121211121212221112211121211112122111111111111111111111", "positions_angstrom": [[1.001, 0.464, 6.324], [1.054, 9.098, 9.774], [0.733, 9.462, 5.697], [10.414, 1.648, 5.982], [2.618, 9.338, 11.911], [9.079, 9.995, 8.661], [3.467, 5.588, 7.536], [7.79, 6.24, 5.336], [2.524, 7.428, 5.711], [0.857, 7.606, 7.649], [3.625, 1.691, 6.787], [9.263, 5.832, 5.918], [0.847, 4.94, 15.367], [4.197, 9.688, 11.912], [7.004, 4.673, 15.646], [6.785, 4.438, 12.54], [7.342, 6.828, 11.776], [1.061, 4.887, 7.885], [9.255, 1.645, 12.466], [0.24, 6.236, 8.278], [2.949, 3.075, 7.274], [9.174, 3.035, 8.015], [0.988, 7.881, 6.046], [7.723, 5.203, 11.539], [2.902, 5.777, 11.818], [4.939, 6.402, 5.388], [7.831, 2.153, 5.958], [9.53, 2.052, 10.957], [0.083, 6.074, 9.885], [4.55, 7.909, 7.468], [4.913, 2.383, 9.863], [6.599, 3.22, 8.015], [0.977, 0.293, 7.93], [2.572, 4.368, 8.148], [10.257, 5.827, 16.236], [0.125, 10.285, 9.189], [0.084, 4.987, 11.117], [7.371, 9.067, 10.532], [10.41, 6.859, 5.326], [5.231, 8.403, 12.06], [3.802, 6.824, 6.503], [8.114, 2.232, 10.142], [9.294, 2.764, 6.392], [7.77, 4.747, 9.948], [5.089, 1.95, 6.12], [6.371, 7.89, 11.033], [2.705, 3.905, 9.659], [7.906, 3.385, 8.993], [3.162, 2.29, 11.765], [3.947, 0.714, 8.021], [4.424, 10.466, 13.317], [9.305, 6.053, 7.543], [10.488, 0.924, 10.301], [6.349, 5.993, 7.498], [1.444, 5.07, 11.994], [3.791, 3.257, 10.689], [7.565, 9.588, 8.992], [6.233, 4.165, 5.561], [0.249, 8.003, 11.893], [6.339, 5.727, 5.891], [6.504, 0.295, 8.766], [5.016, 0.836, 9.272], [1.575, 8.352, 11.112], [2.498, 0.951, 5.876], [7.126, 8.416, 7.973], [6.422, 2.822, 6.428], [9.533, 4.225, 5.666], [10.339, 3.46, 10.706], [5.654, 7.174, 9.782], [2.604, 7.051, 10.85], [4.59, 10.363, 10.499], [5.906, 7.376, 8.203], [2.109, 2.962, 19.277], [0.578, 0.32, 18.204], [0.361, 9.488, 19.839], [9.193, 6.822, 23.025], [9.137, 8.378, 19.212], [2.189, 8.076, 21.441], [4.998, 1.366, 18.464], [2.192, 0.102, 21.636], [3.942, 9.488, 21.924], [5.691, 8.076, 21.443], [2.358, 6.429, 15.044], [0.445, 5.672, 23.449], [3.941, 2.865, 23.396], [9.192, 5.35, 21.639], [0.442, 8.112, 23.398], [5.69, 2.826, 21.439], [7.438, 2.864, 23.395], [7.441, 8.115, 23.4], [3.943, 0.425, 23.449], [3.9, 9.069, 19.762], [3.96, 3.939, 19.732], [9.764, 9.511, 14.511], [3.942, 4.237, 21.924], [0.442, 9.487, 21.927], [0.455, 2.292, 18.122], [2.357, 0.981, 19.073], [0.442, 2.864, 23.394], [7.441, 0.425, 23.454], [2.192, 2.827, 21.44], [7.813, 2.186, 18.284], [5.262, 9.058, 17.44], [3.942, 5.674, 23.452], [9.758, 9.28, 17.514], [9.191, 8.076, 21.443], [5.694, 0.101, 21.635], [0.68, 8.86, 15.908], [3.019, 6.418, 18.855], [5.691, 5.351, 21.636], [9.427, 2.344, 15.47], [7.441, 9.487, 21.929], [7.533, 4.356, 19.824], [2.193, 6.822, 23.023], [6.232, 2.75, 19.287], [5.714, 3.703, 17.622], [7.847, 2.966, 16.448], [9.191, 0.1, 21.64], [4.189, 3.092, 14.625], [5.692, 1.572, 23.023], [7.38, 9.156, 19.752], [9.192, 1.573, 23.024], [5.691, 6.822, 23.025], [7.44, 5.676, 23.449], [0.791, 6.926, 16.9], [4.715, 2.29, 16.406], [8.304, 6.779, 18.376], [0.442, 0.425, 23.45], [2.193, 1.574, 23.023], [2.925, 3.352, 17.378], [9.572, 4.705, 17.259], [3.807, 10.295, 18.112], [7.44, 4.238, 21.924], [0.539, 4.211, 19.812], [0.443, 4.238, 21.924], [10.579, 6.85, 19.565], [5.735, 6.422, 18.098], [6.489, 1.773, 15.745], [4.211, 5.165, 17.953], [2.194, 5.352, 21.633], [9.328, 5.172, 19.252], [3.938, 8.116, 23.395], [9.191, 2.826, 21.441], [1.858, 7.827, 19.37], [3.893, 5.548, 16.001], [5.701, 8.094, 19.228], [9.029, 6.593, 15.497], [4.84, 9.067, 15.239], [9.389, 7.62, 13.407], [3.233, 1.667, 13.576], [1.372, 1.816, 14.108], [7.148, 6.462, 16.496], [1.984, 9.195, 17.826], [9.299, 5.386, 12.072], [1.05, 2.805, 16.05], [0.897, 0.394, 16.225], [3.816, 0.534, 16.134], [0.756, 7.423, 14.38], [4.125, 4.729, 11.426], [2.834, 8.33, 15.459], [5.426, 5.055, 14.131], [10.036, 0.982, 14.116], [6.082, 7.237, 15.004], [3.406, 6.176, 13.327]]}, "run_times": ["melt and quench of 2 cells with the learned potential PET-MAD, 64 runs (164 atoms): 2,066 to 5,312 s each on 4 vCPUs (AMD EPYC, Intel Xeon).", "r²SCAN relaxation, 128 runs (164 atoms): 88 to 698 s each on 16 vCPUs (AMD EPYC, Intel Xeon).", "HSE06 single point, 4 runs (164 atoms): 453 to 908 s each on 16 vCPUs (AMD EPYC, Intel Xeon)."]}